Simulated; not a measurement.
{"series": "Core levels after a step on hydroxylated hexagonal La₂O₃(0001), with 10.0 OH per nm²: Zr(NMe₂)₄ loses one NMe₂ after another, the first as it arrives from the gas", "what_changes": "the number of ligands already lost", "about": "These values are gathered from the members' own records, and the series may have further members that aren't given here. A pair of members is compared in the methods that have both. The methods disagree on it if two put it in opposite orders, each by more than any stated margin, and it's otherwise too close to tell if one is within that margin. Signs are counted likewise. A percentage is null where the mean size is within the margin. Agreement between methods doesn't show that they're right.", "quantities": [{"quantity": "Zr 3d5/2 binding energy from the clean face's vacuum level, in eV", "methods_and_checks": ["Plane-wave PAW DFT in VASP 6.6.1, as the difference of total energies with and without a core hole, corrected on a surface for the hole's periodic images. Each functional takes the same structure, which r²SCAN+rVV10 in our DFT code relaxed, mostly from a learned potential's proposal. Each element's binding energies are tied to one measured line, so the functionals' agreement on their size shows little, and it's their changes between members that test them. The runs have a frozen core, and on our test molecules r²SCAN's 2p shifts of Al, Si, P and S were on average 6 to 7% larger than all-electron PySCF's, by up to 0.6 eV, and some metals' were off by as large a share or more. A small shift whose initial- and final-state parts nearly cancel can be off by a larger one. A member with unlike atoms of an element gives the sort that its note names. Unless the quantity names an element, that atom can be of another element from one member to the next, as the one that binds comes first. Outside metals each face has its own zero, its vacuum level, so a change of binding energy between faces includes that of their potentials, and spectra wouldn't show it as it stands. Members can differ in their site and coverage, and their own records have the known errors."], "members": [{"member": "0", "note": "3d5/2 of Zr in C6H18N3Zr, bonded to 3 N, and to 3 O of the surface; its own record has a doubt; its sort is unchecked against measurements. Its energy was slow to settle, as La₂O₃'s is without a hole too.", "r²SCAN": 183.95, "HSE06": 183.94, "PBEsol": 183.6}, {"member": "1", "note": "3d5/2 of Zr in C4H12N2Zr, bonded to 2 N, and to 3 O of the surface; its own record has a doubt; its sort is unchecked against measurements. Its energy was slow to settle, as La₂O₃'s is without a hole too.", "r²SCAN": 183.72, "HSE06": 183.71, "PBEsol": 183.43}], "agreement": {"margin": 0.1, "all methods": {"on_each_member's_sign": {"agree": 2, "disagree": 0}, "on_each_pair's_order": {"agree": 1, "disagree": 0}}, "HSE06 against r²SCAN": {"on_each_member's_sign": {"agree": 2, "disagree": 0}, "on_each_pair's_order": {"agree": 1, "disagree": 0}, "mean_difference": -0.01, "mean_absolute_difference_as_percent_of_the_mean_size": 0.0, "mean_absolute_difference_in_changes_between_members_as_percent_of_their_mean_size": 0.0}, "PBEsol against r²SCAN": {"on_each_member's_sign": {"agree": 2, "disagree": 0}, "on_each_pair's_order": {"agree": 1, "disagree": 0}, "mean_difference": -0.32, "mean_absolute_difference_as_percent_of_the_mean_size": 0.2, "mean_absolute_difference_in_changes_between_members_as_percent_of_their_mean_size": 26.1}}}, {"quantity": "N 1s binding energy from the clean face's vacuum level, in eV", "methods_and_checks": ["Plane-wave PAW DFT in VASP 6.6.1, as the difference of total energies with and without a core hole, corrected on a surface for the hole's periodic images. Each functional takes the same structure, which r²SCAN+rVV10 in our DFT code relaxed, mostly from a learned potential's proposal. Each element's binding energies are tied to one measured line, so the functionals' agreement on their size shows little, and it's their changes between members that test them. The runs have a frozen core, and on our test molecules r²SCAN's 2p shifts of Al, Si, P and S were on average 6 to 7% larger than all-electron PySCF's, by up to 0.6 eV, and some metals' were off by as large a share or more. A small shift whose initial- and final-state parts nearly cancel can be off by a larger one. A member with unlike atoms of an element gives the sort that its note names. Unless the quantity names an element, that atom can be of another element from one member to the next, as the one that binds comes first. Outside metals each face has its own zero, its vacuum level, so a change of binding energy between faces includes that of their potentials, and spectra wouldn't show it as it stands. Members can differ in their site and coverage, and their own records have the known errors."], "members": [{"member": "0", "note": "1s of N in C6H18N3Zr, bonded to 2 C and Zr; its own record has a doubt; its sort is unchecked against measurements. Its energy was slow to settle, as La₂O₃'s is without a hole too.", "r²SCAN": 400.93, "HSE06": 400.97, "PBEsol": 401.08}, {"member": "1", "note": "1s of N in C4H12N2Zr, bonded to 2 C and Zr; its own record has a doubt; its sort is unchecked against measurements. Its energy was slow to settle, as La₂O₃'s is without a hole too.", "r²SCAN": 400.9, "HSE06": 400.95, "PBEsol": 401.04}], "agreement": {"margin": 0.1, "all methods": {"on_each_member's_sign": {"agree": 2, "disagree": 0}, "on_each_pair's_order": {"agree": 0, "disagree": 0, "too_close_to_tell": 1}}, "HSE06 against r²SCAN": {"on_each_member's_sign": {"agree": 2, "disagree": 0}, "on_each_pair's_order": {"agree": 0, "disagree": 0, "too_close_to_tell": 1}, "mean_difference": 0.045, "mean_absolute_difference_as_percent_of_the_mean_size": 0.0, "mean_absolute_difference_in_changes_between_members_as_percent_of_their_mean_size": null}, "PBEsol against r²SCAN": {"on_each_member's_sign": {"agree": 2, "disagree": 0}, "on_each_pair's_order": {"agree": 0, "disagree": 0, "too_close_to_tell": 1}, "mean_difference": 0.145, "mean_absolute_difference_as_percent_of_the_mean_size": 0.0, "mean_absolute_difference_in_changes_between_members_as_percent_of_their_mean_size": null}}}, {"quantity": "C 1s binding energy from the clean face's vacuum level, in eV", "methods_and_checks": ["Plane-wave PAW DFT in VASP 6.6.1, as the difference of total energies with and without a core hole, corrected on a surface for the hole's periodic images. Each functional takes the same structure, which r²SCAN+rVV10 in our DFT code relaxed, mostly from a learned potential's proposal. Each element's binding energies are tied to one measured line, so the functionals' agreement on their size shows little, and it's their changes between members that test them. The runs have a frozen core, and on our test molecules r²SCAN's 2p shifts of Al, Si, P and S were on average 6 to 7% larger than all-electron PySCF's, by up to 0.6 eV, and some metals' were off by as large a share or more. A small shift whose initial- and final-state parts nearly cancel can be off by a larger one. A member with unlike atoms of an element gives the sort that its note names. Unless the quantity names an element, that atom can be of another element from one member to the next, as the one that binds comes first. Outside metals each face has its own zero, its vacuum level, so a change of binding energy between faces includes that of their potentials, and spectra wouldn't show it as it stands. Members can differ in their site and coverage, and their own records have the known errors."], "members": [{"member": "0", "note": "1s of C in C6H18N3Zr, bonded to 3 H and N; its own record has a doubt; its sort is unchecked against measurements. Its energy was slow to settle, as La₂O₃'s is without a hole too.", "r²SCAN": 288.96, "HSE06": 288.98, "PBEsol": 288.9}, {"member": "1", "note": "1s of C in C4H12N2Zr, bonded to 3 H and N; its own record has a doubt; its sort is unchecked against measurements. Its energy was slow to settle, as La₂O₃'s is without a hole too.", "r²SCAN": 289.15, "HSE06": 289.18, "PBEsol": 289.09}], "agreement": {"margin": 0.1, "all methods": {"on_each_member's_sign": {"agree": 2, "disagree": 0}, "on_each_pair's_order": {"agree": 1, "disagree": 0}}, "HSE06 against r²SCAN": {"on_each_member's_sign": {"agree": 2, "disagree": 0}, "on_each_pair's_order": {"agree": 1, "disagree": 0}, "mean_difference": 0.025, "mean_absolute_difference_as_percent_of_the_mean_size": 0.0, "mean_absolute_difference_in_changes_between_members_as_percent_of_their_mean_size": 5.3}, "PBEsol against r²SCAN": {"on_each_member's_sign": {"agree": 2, "disagree": 0}, "on_each_pair's_order": {"agree": 1, "disagree": 0}, "mean_difference": -0.06, "mean_absolute_difference_as_percent_of_the_mean_size": 0.0, "mean_absolute_difference_in_changes_between_members_as_percent_of_their_mean_size": 0.0}}}, {"quantity": "shift from the substrate's own line, of a surface atom that the species has changed, in eV", "methods_and_checks": ["Plane-wave PAW DFT in VASP 6.6.1, as the difference of total energies with and without a core hole, corrected on a surface for the hole's periodic images. Each functional takes the same structure, which r²SCAN+rVV10 in our DFT code relaxed, mostly from a learned potential's proposal. Each element's binding energies are tied to one measured line, so the functionals' agreement on their size shows little, and it's their changes between members that test them. The runs have a frozen core, and on our test molecules r²SCAN's 2p shifts of Al, Si, P and S were on average 6 to 7% larger than all-electron PySCF's, by up to 0.6 eV, and some metals' were off by as large a share or more. A small shift whose initial- and final-state parts nearly cancel can be off by a larger one. A member with unlike atoms of an element gives the sort that its note names. Unless the quantity names an element, that atom can be of another element from one member to the next, as the one that binds comes first. Outside metals each face has its own zero, its vacuum level, so a change of binding energy between faces includes that of their potentials, and spectra wouldn't show it as it stands. Members can differ in their site and coverage, and their own records have the known errors."], "members": [{"member": "0", "note": "1s of surface O bonded to 2 La, and to Zr of the species; its own record has a doubt; its sort is unchecked against measurements. Its energy was slow to settle, as La₂O₃'s is without a hole too.", "r²SCAN": 0.25, "HSE06": 0.27, "PBEsol": 0.18}, {"member": "1", "note": "1s of surface O bonded to 2 La, and to Zr of the species; its own record has a doubt; its sort is unchecked against measurements. Its energy was slow to settle, as La₂O₃'s is without a hole too.", "r²SCAN": 0.37, "HSE06": 0.4, "PBEsol": 0.29}], "agreement": {"margin": 0.1, "all methods": {"on_each_member's_sign": {"agree": 2, "disagree": 0}, "on_each_pair's_order": {"agree": 1, "disagree": 0}}, "HSE06 against r²SCAN": {"on_each_member's_sign": {"agree": 2, "disagree": 0}, "on_each_pair's_order": {"agree": 1, "disagree": 0}, "mean_difference": 0.025, "mean_absolute_difference_as_percent_of_the_mean_size": 8.1, "mean_absolute_difference_in_changes_between_members_as_percent_of_their_mean_size": 8.3}, "PBEsol against r²SCAN": {"on_each_member's_sign": {"agree": 2, "disagree": 0}, "on_each_pair's_order": {"agree": 1, "disagree": 0}, "mean_difference": -0.075, "mean_absolute_difference_as_percent_of_the_mean_size": 24.2, "mean_absolute_difference_in_changes_between_members_as_percent_of_their_mean_size": 8.3}}}]}